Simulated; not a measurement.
{"formula": "RbFeIrAs2", "space_group": "I-4m2", "property": "plasma frequency and Fermi velocity", "method": {"name": "r²SCAN", "program": "The DFT code and BoltzTraP2 26.3.1", "known_error": "In our tests on 28 metals, its plasma frequencies missed the measured ones by 13% in the median and were mostly too high, most of all in the magnets Fe and FeSn, at 1.7 and 2.6 times the measured."}, "notes": ["BoltzTraP2 interpolated the bands from 2823 irreducible k-points. The sums over the Fermi surface are at 300 K, without spin–orbit coupling. The plasma frequency is Drude's, unscreened. All electrons are taken to have one mean free path λ, which isn't calculated. Correlations that make electrons heavier are left out.", "These are the figures of the magnetic order that is given, and can change much with that order.", "The remaining notes are on the crystal's structure and ground state.", "r²SCAN puts the magnetic metals Cr, Fe and Co too low in energy beside many of their compounds, so one that has been made can seem unstable, most of all where that element is among its competing phases.", "r²SCAN can give a metal moments that are too large, or that the real one lacks, and can choose the wrong order."], "caution": "Some of these results are doubtful; see the notes after them.", "values": {"plasma_frequency_eV": 1.42, "rms_fermi_velocity_1e5_m_per_s": 3.81, "resistivity_times_mean_free_path_1e-16_ohm_m2": 98.3, "lowest_plasma_frequency_eV": 1.13, "highest_plasma_frequency_eV": 1.55, "resistivity_times_mean_free_path_along_best_axis_1e-16_ohm_m2": 86.6, "resistivity_times_mean_free_path_along_worst_axis_1e-16_ohm_m2": 135}, "structure": {"cell": {"a": 3.983, "c": 14.154}, "sites": [["Rb", "2a", 0, 0, 0], ["Fe", "2c", 0, 0.5, 0.25], ["Ir", "2d", 0, 0.5, 0.75], ["As", "4e", 0, 0, 0.3473]], "relaxed_in": "r²SCAN", "starting_structure": "a calculated one from the Open Quantum Materials Database"}, "ground_state": {"method": "r²SCAN", "program": "dft", "energy_above_hull_meV_per_atom": 41, "magnetic_order": "antiferromagnetic"}, "notes_on_the_results": {"notes": ["The plasma frequency is 1.55 eV in the ab plane and 1.13 along c, with a root mean square of 1.42. On their own k-mesh, these sums have 0.12 states per eV and atom at the Fermi level.", "The resistivity times λ is 86.6 × 10⁻¹⁶ Ω m² in the ab plane and 135 along c, with a harmonic mean of 98.3.", "In this method it has few carriers, whose number rests on a slight overlap of the bands, so these figures are only rough."]}, "run_times": {"this_property": ["r²SCAN single point with band energies, 13 runs (10 atoms, 420 k-points, spin-polarised): from 18 s (bands at 69 k-points) to 45 s (bands at 706 k-points) on 16 vCPUs (AMD EPYC), summing to 7.8 min.", "BoltzTraP2, band interpolation and Boltzmann transport, 5 runs (10 atoms, 8 bands): from 4 s (69 irreducible k-points) to 81 s (2,823 irreducible k-points) on 4 vCPUs (AMD EPYC), summing to 1.7 min.", "Together these used 2.2 vCPU-hours."]}}